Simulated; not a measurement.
{"title": "A matched pair for the selective deposition of Mo: Mo(C₆H₆)₂, with SiMe₂(NMe₂)₂ as the inhibitor, on Mo(110) and on Si₃N₄", "precursor": "Mo(C₆H₆)₂ [bis(benzene)molybdenum]", "inhibitor": "SiMe₂(NMe₂)₂ [bis(dimethylamino)dimethylsilane]", "co-reactant": "H₂ [hydrogen]", "series": ["Selective deposition: each precursor, after SiMe₂(NMe₂)₂ [bis(dimethylamino)dimethylsilane], on two surfaces. The first is bare Mo(110), and the second is amorphous Si₃N₄ with 4.3 NH₂ and 4.3 NH per nm²", "Selective deposition: Mo(C₆H₆)₂ [bis(benzene)molybdenum], after each inhibitor, on two surfaces. The first is bare Mo(110), and the second is amorphous Si₃N₄ with 4.3 NH₂ and 4.3 NH per nm²"], "method": "Plane-wave PAW DFT, on periodic slabs. Learned potentials quenched any glass and proposed the poses and paths, and r²SCAN+rVV10 refined the lowest, so it gives the structures, bond lengths and charges. The other functionals' energies are single points on those structures, with hybrids only where the slab has a gap. A lower pose or path may exist, and only a few sorts of first reaction were searched. On a layer those were up to three sorts at what is left of the surface, and one attack on the inhibitor.", "known_errors": "Such calculations failed our test of whether they predict a measured selectivity. A kinetic rule, which we fixed beforehand, turned their energies into a call of growth on one surface, on the other, or with no selectivity. It was right for 22 of 50 published cases (44%), where always saying “no selectivity” is right for 25. Of the 25 selective cases it got 6 and had 3 backwards, and it called 9 of the other 25 selective. Where all the functionals agreed it was right for 19 of 38. On 24 further cases it got 11, as does that same guess. This tests the slabs, the energies and that rule together, and says nothing of any one energy's accuracy. The simpler comparisons of rates that are given here weren't tested themselves, and neither they nor the methods' agreement should be read as a forecast of whether or where a film grows. Each surface is one small, ideal patch, which is taken to stay as it is. A rate is that of the most reactive site that was found, however scarce, so a face with few such sites can seem as reactive as one with many. Steps, grain boundaries, dirt, later reactions, the precursor's decomposition in the gas and the growth of nuclei are left out, so a ratio of first steps' rates isn't a film's selectivity. This method's transition states missed our check against measurements: r²SCAN+rVV10 put 18 of 19, mostly of small molecules on silicon and metals, lower against the gas than experiments do, and was off by 0.38 eV on average (76% of their mean size, or 3.7 decades in a rate at 250 °C), and rev-vdW-DF2 by 0.30 eV (59%). A second check judged r²SCAN+rVV10's mean errors by pass marks that we fixed beforehand. Its measurements are mostly of small molecules, and its desorptions mostly of weakly bound ones, near 200 K. The 55 free-energy barriers to desorption from metals were 22% off, mostly too high, which passes, but is no better than guessing one value for all (rev-vdW-DF2 was 30% off, mostly too low, and misses). Without Au and Ag r²SCAN+rVV10's error is 32%, which would miss. The 31 on bare oxides and graphite were 18% off, which passes (rev-vdW-DF2 was 29% off, and misses). The 20 prefactors of desorption were 1.5 decades off, mostly too high, which only just passes, but is no better than guessing one value for all. The 16 free-energy barriers to a first reaction on metals were 26% off, mostly too low, which misses (rev-vdW-DF2 was 26% off, mostly too low, and misses). The 14 free-energy barriers to a layer's decomposition on metals were 51% off, mostly too high, which misses, and is no better than guessing one value for all (rev-vdW-DF2 was 50% off, and misses). The worst was four times too high, in a perfect layer that left its fragments no free site, and 3 more layers gave no value. The 10 chances that a precursor reacts at a collision were 4.2 decades off, too high in 8, which misses, and is no better than guessing one value for all (rev-vdW-DF2 was 4.0 decades off, too high in 8, and misses). About half of those references are our estimates from the dose that saturates a face, whereas the calculation is for its best site. The 12 chances that H₂ or CH₄ reacts at a collision with a metal were 1.6 decades off, too high in 12, which passes (rev-vdW-DF2 was 1.0 decades off, too high in 10, and passes). The 43 full layers' densities were 27% off, which misses. On metals the outcome was right for 42 of 43 molecules that react on heating, and 18 of 27 that leave whole, which misses. Another 5 of its slowest cases hadn't ended. No rate was checked for a precursor of Mo, Ru or Hf, on a native oxide, or for any precursor on a layer. The Si₃N₄ slab isn't in its lowest form. The values here count from the slab as it was prepared, unless they say otherwise.", "definitions": "Energies are electronic ones, in eV, with no zero-point term. A binding energy, a top and a reaction energy count from the surface and the molecule apart, and are negative where they lie lower. A reaction's top is its highest saddle, or what stands in for one, and its products may lie higher still. Its barrier is that top above the whole molecule's bound state, as it's given. No barrier was searched between that state and the gas or a path's start, so the desorption barrier is taken as the binding's size. A reaction's values are those of the site where its path was followed, and its product may lie lower at another. A table of the fastest reaction's rates takes each method's own fastest at each temperature. But on a layer each reaction's way in from the gas was followed too, and gives the top where it's the harder step. A layer's loss counts from the intact layer, with any co-reactant apart. It's that of one of the better-held molecules, so a weaker one may go sooner, and the last ones later. A method that has no value for it is given r²SCAN+rVV10's in the fates. Those and the uptakes are a freshly dosed layer's, before any co-reactant. A star marks what is bound to the surface, and ·H a molecule or ligand that has taken up a hydrogen.", "rates": {"about": "Rates are by transition-state theory, from each named method's energies on r²SCAN+rVV10's structures, with a value for each temperature. The spread is the range of the methods' logarithms. rev-vdW-DF2 and optB88-vdW are close kin, so their agreement shows little. Gases are ideal, with their translation, rigid rotation, symmetry number and spin. Calculated vibrations are r²SCAN+rVV10's harmonic ones, of the whole molecule and of the surface's light atoms that it engages. A small imaginary one counts as real, and any under 50 cm⁻¹ is raised to that. Estimated vibrations come from a rule of ours, which turns a gas's rigid motions into soft vibrations and is fitted to calculated ones, so their prefactors are only typical ones. On 919 calculated states, most of them outside that fit, it misses the free energy's thermal part by 12% on average (about 13-fold in a rate at 280 °C), and by far more with bulky ligands, so it's shifted to match a like calculated state where there is one. For a bulky precursor that is bonded or reacting on an insulator's layer, that shift instead comes from fits of ours to how tightly its structure is held, made on about 4,000 calculated states. With each face left out in turn, they miss those states' thermal part by 5% on average (about threefold in a rate at 250 °C). They're less sure in the most crowded states, and at a top that is no saddle. On a conductor's layer the same fits are used, and are less sure, since they were made on insulators. They're corrected there by half of their mean miss on the clean face, for that precursor or else for others. Every site is taken to cover 0.2 nm², to match the calculated one, to ignore its neighbours and to trap each molecule that strikes it while it's empty. Desorption follows from that by detailed balance. “At once” marks a constant over kT/h, about 10¹³ s⁻¹, where this theory fails and no spread is given. A reaction's rate is how fast an unreacted site is converted for good, if that were its only reaction. A product can fall back until its by-product leaves, or until a further step uses it up, which is assumed to take a second. Only the time that a site spends unreacted is counted, so a rate can exceed that step's. A layer's group that leaves as a molecule counts as lost only once it's in the gas. An H atom that splits off an arriving molecule on a metal is assumed not to return. The rate includes the wait for a molecule, so it can't exceed the collisions, and methods that all reach that limit may still differ on the barrier. Tunnelling, other conformers and a weakly bound molecule's free gliding are left out, so the spread isn't the whole error. These are single steps on an ideal face, and not rates of growth.", "celsius": [150, 250, 350], "pressures_Pa": {"precursor": 10, "inhibitor": 100, "co-reactant": 100}}, "surfaces": {"Mo(110)": {"is": "bare Mo(110)", "work_function_eV": {"r²SCAN+rVV10": 4.74}}, "Si₃N₄": {"is": "amorphous Si₃N₄ with 4.3 NH₂ and 4.3 NH per nm²", "note": "This is one patch of 1.2 nm² of one glass, whose sites differ from each other and from other patches'. Its top has tetrahedra that share an edge, which may be unusually reactive.", "slab's_band_edges_from_the_vacuum_eV": {"r²SCAN+rVV10": {"highest_filled": -4.53, "lowest_empty": -0.76}, "HSE06-D3(BJ)": {"highest_filled": -5.15, "lowest_empty": -0.75}}}}, "precursor_on_the_clean_surfaces": {"Mo(110)": {"cell": "1.12 nm², 64 atoms before the gas, 3×3 k-points and 510 eV", "doubts": ["Some of these results are doubtful; see the notes after them."], "whole_molecule": {"held_by": "3 bonds between its Mo and the face's Mo and 15 bonds between its C and the face's Mo", "shortest_distances_Å": {"its Mo to the face's Mo": 2.44, "its C to the face's Mo": 2.16}, "its_most_stretched_bond": "Mo–C, by 128%", "bader_charge_of_the_bound_molecule_e": -2.13, "binding_energy_eV": {"r²SCAN+rVV10": -4.48, "rev-vdW-DF2": -4.0, "optB88-vdW": -3.71, "spread": "0.77 eV (17%)"}, "vibrations": "calculated"}, "fastest_reaction_by_r²SCAN+rVV10_at_250_C": {"equation": "Mo(C₆H₆)₂ → C₁₂H₁₁Mo* + H*, by C–H scission", "doubts": ["Its top is the highest structure on the lowest way through all that DFT's search calculated, and may be no true saddle.", "Some of these results are doubtful; see the notes after them."], "sort": "scission of one of its C–H bonds", "lengths_at_its_top_Å": {"C–H, parting": 1.58}, "bader_charge_of_the_gas's_atoms_at_its_end_e": -2.71, "reaction_energy_eV": {"r²SCAN+rVV10": -4.9, "rev-vdW-DF2": -4.37, "optB88-vdW": -4.07, "spread": "0.83 eV (17%)"}, "vibrations": "calculated", "log10_prefactor_per_second_at_250_C": 13.2, "notes_on_the_results": {"doubts": ["An approximate top stands in for its transition state, so its rate is rough.", "On its path the molecule comes near its periodic image, so the values include that contact."]}}, "log10_rate_of_the_fastest_reaction_per_site_per_second": {"r²SCAN+rVV10": [4.2, 4.2, 4.1], "rev-vdW-DF2": [4.2, 4.2, 4.1], "optB88-vdW": [4.2, 4.2, 4.1], "spread": [0.0, 0.0, 0.0]}, "notes_on_the_results": {"doubts": ["The bound molecule comes within 2.0 Å of its periodic image, so its energy includes that contact.", "The bound molecule has a bond far longer than in the gas (Mo–C, by 128%), so it's only loosely called whole. Its binding, and the barriers that count from it, are those of a molecule that has already opened or partly come apart."]}}, "Si₃N₄": {"cell": "1.16 nm², 105 atoms before the gas, 1×1 k-points and 510 eV", "whole_molecule": {"held_by": "no bond or hydrogen bond, going by distances", "shortest_distances_Å": {"its Mo to the face's H": 2.92}, "bader_charge_of_the_bound_molecule_e": 0.01, "binding_energy_eV": {"r²SCAN+rVV10": -0.83, "rev-vdW-DF2": -0.71, "optB88-vdW": -0.92, "HSE06-D3(BJ)": -0.93, "ωB97M-V": -0.94, "spread": "0.23 eV (28%)"}, "vibrations": "calculated", "desorption": {"log10_prefactor_per_second_at_250_C": 16.7, "log10_rate_constant_per_second": {"r²SCAN+rVV10": [8.2, 9.9, 10.9], "rev-vdW-DF2": [9.6, 11.0, 11.9], "optB88-vdW": [7.1, 8.9, 10.2], "HSE06-D3(BJ)": [7.0, 8.8, 10.1], "ωB97M-V": [6.9, 8.8, 10.1], "spread": [2.7, 2.2, 1.8]}}}, "fastest_reaction_by_r²SCAN+rVV10_at_250_C": {"equation": "Mo(C₆H₆)₂ → Mo(C₆H₆)* + C₆H₆", "doubts": ["Some of these results are doubtful; see the notes after them."], "sort": "loss of its C₆H₆ to the gas", "lengths_at_its_top_Å": {"Mo–C, parting": 4.66, "Mo–N, forming": 2.37}, "reaction_energy_with_the_by_product_in_the_gas_eV": {"r²SCAN+rVV10": 0.9, "rev-vdW-DF2": 0.91, "optB88-vdW": 0.74, "HSE06-D3(BJ)": 0.77, "spread": "0.17 eV (19%)"}, "desorption_barrier_of_the_by_product_eV": {"r²SCAN+rVV10": 0.53, "rev-vdW-DF2": 0.45, "optB88-vdW": 0.62, "HSE06-D3(BJ)": 0.59, "spread": "0.17 eV (32%)"}, "vibrations": "calculated", "log10_prefactor_per_second_at_250_C": 12.5, "notes_on_the_results": {"doubts": ["Its saddle is very loose, or another motion's."]}}, "log10_rate_of_the_fastest_reaction_per_site_per_second": {"r²SCAN+rVV10": [-16.2, -13.2, -11.1], "rev-vdW-DF2": [-17.4, -14.1, -11.9], "optB88-vdW": [-13.3, -10.9, -9.1], "HSE06-D3(BJ)": [-14.0, -11.4, -9.6], "spread": [4.1, 3.2, 2.8]}, "other_reactions": [{"equation": "N–H* + Mo(C₆H₆)₂ → N–Mo(C₆H₆)(C₆H₆·H)*", "doubts": ["Its top is the highest structure on the lowest way through all that DFT's search calculated, and may be no true saddle."], "r²SCAN+rVV10": {"reaction_energy_eV": 0.22}, "notes_on_the_results": {"doubts": ["At 250 °C its product mostly falls back."]}}]}}, "inhibitor_on_the_clean_surfaces": {"Mo(110)": {"cell": "1.12 nm², 64 atoms before the gas, 3×3 k-points and 510 eV", "doubts": ["Some of these results are doubtful; see the notes after them."], "whole_molecule": {"held_by": "2 bonds between its N and the face's Mo, 2 bonds between its Si and the face's Mo and 2 bonds between its C and the face's Mo", "shortest_distances_Å": {"its N to the face's Mo": 2.25, "its Si to the face's Mo": 2.76, "its C to the face's Mo": 2.63}, "its_most_stretched_bond": "Si–N, by 16%", "bader_charge_of_the_bound_molecule_e": -0.75, "binding_energy_eV": {"r²SCAN+rVV10": -1.84, "rev-vdW-DF2": -1.55, "optB88-vdW": -1.46, "spread": "0.38 eV (21%)"}, "vibrations": "calculated", "desorption": {"log10_prefactor_per_second_at_250_C": 21.4, "log10_rate_constant_per_second": {"r²SCAN+rVV10": [-0.8, 3.5, 6.3], "rev-vdW-DF2": [2.6, 6.2, 8.7], "optB88-vdW": [3.7, 7.1, 9.4], "spread": [4.5, 3.6, 3.1]}}}, "fastest_reaction_by_r²SCAN+rVV10_at_250_C": {"equation": "SiMe₂(NMe₂)₂ → C₆H₁₇N₂Si* + H*, by C–H scission", "doubts": ["Some of these results are doubtful; see the notes after them."], "sort": "scission of one of its C–H bonds", "lengths_at_its_top_Å": {"C–H, parting": 1.44}, "bader_charge_of_the_gas's_atoms_at_its_end_e": -1.15, "barrier_eV": {"r²SCAN+rVV10": 0.31, "rev-vdW-DF2": 0.27, "optB88-vdW": 0.23, "spread": "0.08 eV (26%)"}, "top_eV": {"r²SCAN+rVV10": -1.53, "rev-vdW-DF2": -1.28, "optB88-vdW": -1.23, "spread": "0.30 eV (20%)"}, "reaction_energy_eV": {"r²SCAN+rVV10": -2.79, "rev-vdW-DF2": -2.43, "optB88-vdW": -2.37, "spread": "0.42 eV (15%)"}, "vibrations": "calculated and estimated", "log10_prefactor_per_second_at_250_C": 13.2, "notes_on_the_results": {"doubts": ["Its reaction energy is that of a lower form of the product, to which no way was calculated."]}}, "log10_rate_of_the_fastest_reaction_per_site_per_second": {"r²SCAN+rVV10": [5.3, 5.3, 5.2], "rev-vdW-DF2": [5.3, 5.3, 5.2], "optB88-vdW": [5.3, 5.3, 5.2], "spread": [0.0, 0.0, 0.0]}, "other_reactions": [{"equation": "SiMe₂(NMe₂)₂ → SiMe₂(NMe₂)* + NMe₂*", "doubts": ["Some of these results are doubtful; see the notes after them."], "r²SCAN+rVV10": {"reaction_energy_eV": -2.49}, "notes_on_the_results": {"doubts": ["On its path the molecule comes near its periodic image, so the values include that contact."]}}], "notes_on_the_results": {"doubts": ["The bound molecule comes within 3.0 Å of its periodic image, so its energy includes that contact."]}}, "Si₃N₄": {"cell": "1.16 nm², 105 atoms before the gas, 1×1 k-points and 510 eV", "whole_molecule": {"held_by": "1 hydrogen bond between its N and the face's H", "shortest_distances_Å": {"its N to the face's H": 2.31}, "bader_charge_of_the_bound_molecule_e": 0.0, "binding_energy_eV": {"r²SCAN+rVV10": -0.75, "rev-vdW-DF2": -0.66, "optB88-vdW": -0.92, "HSE06-D3(BJ)": -0.81, "ωB97M-V": -0.87, "spread": "0.26 eV (35%)"}, "vibrations": "calculated", "desorption": {"log10_prefactor_per_second_at_250_C": 18.2, "log10_rate_constant_per_second": {"r²SCAN+rVV10": [10.6, 12.0, 13.0], "rev-vdW-DF2": [11.7, 12.9, "at once"], "optB88-vdW": [8.6, 10.4, 11.7], "HSE06-D3(BJ)": [9.9, 11.5, 12.5], "ωB97M-V": [9.2, 11.0, 12.1], "spread": [3.1, 2.5, null]}}}, "fastest_reaction_by_r²SCAN+rVV10_at_250_C": {"equation": "N–H* + SiMe₂(NMe₂)₂ → N–SiMe₂(NMe₂)* + HNMe₂", "sort": "exchange of its NMe₂ with the face's N–H", "lengths_at_its_top_Å": {"N–H, parting": 1.69, "H–N, forming": 1.07, "Si–N, forming": 2.45}, "barrier_eV": {"r²SCAN+rVV10": 1.43, "rev-vdW-DF2": 1.38, "optB88-vdW": 1.43, "HSE06-D3(BJ)": 1.43, "ωB97M-V": 1.49, "spread": "0.11 eV (8%)"}, "top_eV": {"r²SCAN+rVV10": 0.68, "rev-vdW-DF2": 0.72, "optB88-vdW": 0.5, "HSE06-D3(BJ)": 0.61, "ωB97M-V": 0.62, "spread": "0.22 eV (32%)"}, "reaction_energy_with_the_by_product_in_the_gas_eV": {"r²SCAN+rVV10": -0.47, "rev-vdW-DF2": -0.41, "optB88-vdW": -0.56, "HSE06-D3(BJ)": -0.62, "ωB97M-V": -0.55, "spread": "0.21 eV (45%)"}, "desorption_barrier_of_the_by_product_eV": {"r²SCAN+rVV10": 0.43, "rev-vdW-DF2": 0.41, "optB88-vdW": 0.52, "HSE06-D3(BJ)": 0.48, "ωB97M-V": 0.45, "spread": "0.11 eV (26%)"}, "vibrations": "calculated", "log10_prefactor_per_second_at_250_C": 11.3}, "log10_rate_of_the_fastest_reaction_per_site_per_second": {"r²SCAN+rVV10": [-10.9, -9.2, -8.0], "rev-vdW-DF2": [-11.4, -9.6, -8.3], "optB88-vdW": [-8.8, -7.5, -6.6], "HSE06-D3(BJ)": [-10.1, -8.6, -7.5], "ωB97M-V": [-10.3, -8.7, -7.6], "spread": [2.6, 2.1, 1.7]}}}, "inhibitor_layers": {"Mo(110)": {"form": "a layer of SiC₆H₁₇N₂ from SiMe₂(NMe₂)₂, held by C–Mo and N–Mo bonds (SiMe₂(NMe₂)₂ → SiC₆H₁₇N₂* + ½ H₂)", "doubts": ["Some of these results are doubtful; see the notes after them."], "molecules_in_the_cell": 3, "molecules_per_nm2": 2.0, "height_Å": 5.6, "bonds_to_the_face": {"C–Mo": {"for_each_molecule": 2.3, "mean_Å": 2.39}, "N–Mo": {"for_each_molecule": 1.7, "mean_Å": 2.5}}, "share_of_the_face_hidden_from_above": 0.94, "widest_opening_from_above_Å": 1.3, "widest_opening_with_one_missing_Å": 5.2, "energy_of_adding_the_first_eV": {"r²SCAN+rVV10": -2.08, "rev-vdW-DF2": -1.85, "optB88-vdW": -1.8, "spread": "0.28 eV (13%)"}, "loss_by_heat": {"equation": "C₆H₁₇N₂Si* → CH₂* + C₅H₁₅N₂Si*", "doubts": ["Only the scission of one of each molecule's Si–C bonds was searched. Its other bonds may part far sooner.", "Some of these results are doubtful; see the notes after them."], "top_eV": {"r²SCAN+rVV10": 0.24, "rev-vdW-DF2": 0.2, "optB88-vdW": 0.29, "spread": "0.09 eV (37%)"}, "reaction_energy_eV": {"r²SCAN+rVV10": -0.36, "rev-vdW-DF2": -0.3, "optB88-vdW": -0.18, "spread": "0.18 eV (50%)"}, "vibrations": "calculated and estimated", "log10_rate_of_crossing_its_top_per_molecule_per_second": {"r²SCAN+rVV10": [10.2, 10.7, 11.1], "rev-vdW-DF2": [10.7, 11.1, 11.4], "optB88-vdW": [9.7, 10.3, 10.7], "spread": [1.0, 0.8, 0.7]}, "notes_on_the_results": {"doubts": ["By r²SCAN+rVV10 at 250 °C its product mostly falls back, so its rate of crossing is an upper limit on its decomposing by this path.", "In C₆H₁₇N₂Si* → CH₂* + C₅H₁₅N₂Si* nothing was followed to the gas. Its products lie where the path ended, which may be far above their lowest places. So the molecule may decompose nearly as fast as it crosses that top."]}}, "notes_on_the_results": {"doubts": ["The program warned of the cell with 4 molecules (density in vacuum)."]}}, "Si₃N₄": {"no_layer": "No layer was built, since by r²SCAN+rVV10 the whole molecule leaves within a second even at 100 °C, and no reaction that was found would leave a lasting product within an hour at 1 kPa and up to 400 °C."}}, "precursor_on_a_full_layer": {"Mo(110)": {"note": "These take the layer as given, though r²SCAN+rVV10 doesn't show it to stay at 150 or 250 or 350 °C.", "cell": "1.54 nm², with 166 atoms in the slab and its layer, 2×2 k-points and a cutoff of 510 eV", "whole_molecule": {"held_by": "no bond or hydrogen bond, going by distances", "shortest_distances_Å": {"its H to an inhibitor's H": 2.17}, "height_of_its_Mo_above_the_undisturbed_layer's_highest_heavy_atom_Å": 2.0, "bader_charge_of_the_bound_molecule_e": 0.0, "binding_energy_eV": {"r²SCAN+rVV10": -0.69, "rev-vdW-DF2": -0.58, "optB88-vdW": -0.81, "spread": "0.23 eV (33%)"}, "vibrations": "estimated", "desorption": {"log10_prefactor_per_second_at_250_C": 16.4, "log10_rate_constant_per_second": {"r²SCAN+rVV10": [9.5, 10.9, 11.7], "rev-vdW-DF2": [10.9, 12.0, 12.7], "optB88-vdW": [8.1, 9.7, 10.8], "spread": [2.8, 2.3, 1.9]}}}, "fastest_reaction_by_r²SCAN+rVV10_at_250_C": {"equation": "Mo(C₆H₆)₂ → C₁₂H₁₁Mo* + H*, by C–H scission", "doubts": ["Some of these results are doubtful; see the notes after them."], "sort": "scission of one of its C–H bonds", "lengths_at_its_top_Å": {"C–H, parting": 1.44}, "barrier_eV": {"r²SCAN+rVV10": 1.89, "rev-vdW-DF2": 2.0, "optB88-vdW": 2.06, "spread": "0.17 eV (9%)"}, "top_eV": {"r²SCAN+rVV10": 1.2, "rev-vdW-DF2": 1.43, "optB88-vdW": 1.25, "spread": "0.23 eV (19%)"}, "reaction_energy_eV": {"r²SCAN+rVV10": 0.43, "rev-vdW-DF2": 0.72, "optB88-vdW": 0.5, "spread": "0.29 eV (67%)"}, "vibrations": "estimated", "log10_prefactor_per_second_at_250_C": 10.8, "notes_on_the_results": {"doubts": ["By r²SCAN+rVV10 at 250 °C its H could return within a second, so its rate holds only if that H is carried off.", "Its saddle wasn't followed down to the reactants and the products.", "The search moved inhibitors by up to 3.6 Å across the face, and the energies include that. No barrier to those moves was calculated, so the layer may block more than this shows."]}}, "log10_rate_of_the_fastest_reaction_per_site_per_second": {"r²SCAN+rVV10": [-14.1, -11.7, -10.1], "rev-vdW-DF2": [-16.8, -14.0, -12.0], "optB88-vdW": [-14.8, -12.3, -10.6], "spread": [2.7, 2.3, 1.9]}}}, "precursor_on_a_layer_with_one_molecule_missing": {"Mo(110)": {"note": "These take the layer as given, though r²SCAN+rVV10 doesn't show it to stay at 150 or 250 or 350 °C.", "cell": "1.54 nm², with 140 atoms in the slab and its layer, 2×2 k-points and a cutoff of 510 eV", "doubts": ["Some of these results are doubtful; see the notes after them."], "not_searched": ["No further reaction was searched, since in the learned potential the precursor reacts freely with the face itself."], "whole_molecule": {"held_by": "bonding of its Mo to the face's Mo, bonding of its C to the face's Mo and bonding of its H to the face's Mo", "shortest_distances_Å": {"its C to the face's Mo": 2.22, "its Mo to the face's Mo": 2.48}, "height_of_its_Mo_above_the_undisturbed_layer's_highest_heavy_atom_Å": -2.7, "bader_charge_of_the_bound_molecule_e": -1.27, "binding_energy_eV": {"r²SCAN+rVV10": -2.6, "rev-vdW-DF2": -2.35, "optB88-vdW": -2.42, "spread": "0.25 eV (10%)"}, "vibrations": "estimated", "desorption": {"log10_prefactor_per_second_at_250_C": 17.3, "log10_rate_constant_per_second": {"r²SCAN+rVV10": [-14.4, -8.3, -4.2], "rev-vdW-DF2": [-11.5, -5.9, -2.2], "optB88-vdW": [-12.2, -6.6, -2.8], "spread": [2.9, 2.4, 2.0]}}}, "fastest_reaction_by_r²SCAN+rVV10_at_250_C": {"equation": "Mo(C₆H₆)₂ → C₁₂H₁₁Mo* + H*, by C–H scission", "doubts": ["Some of these results are doubtful; see the notes after them."], "sort": "scission of one of its C–H bonds", "lengths_at_its_top_Å": {"C–H, parting": 1.47}, "barrier_eV": "Its top lies below the bound state that is given.", "top_eV": {"r²SCAN+rVV10": -2.81, "rev-vdW-DF2": -2.61, "optB88-vdW": -2.68, "spread": "0.20 eV (7%)"}, "reaction_energy_eV": {"r²SCAN+rVV10": -3.05, "rev-vdW-DF2": -2.75, "optB88-vdW": -2.86, "spread": "0.30 eV (10%)"}, "vibrations": "estimated", "notes_on_the_results": {"doubts": ["Its saddle wasn't followed down to the reactants and the products.", "The search moved inhibitors by up to 2.4 Å across the face, and the energies include that. No barrier to those moves was calculated, so the layer may block more than this shows."]}}, "log10_rate_of_the_fastest_reaction_per_site_per_second": {"r²SCAN+rVV10": [4.2, 4.2, 4.1], "rev-vdW-DF2": [4.2, 4.2, 4.1], "optB88-vdW": [4.2, 4.2, 4.1], "spread": [0.0, 0.0, 0.0]}, "notes_on_the_results": {"doubts": ["The search moved inhibitors by up to 2.2 Å across the face, and the energies include that. No barrier to those moves was calculated, so the layer may block more than this shows."]}}}, "comparison": {"about": "These are calculated steps on ideal slabs, and no forecast of whether or where a film grows, even where the methods agree. A rule that we built on such steps called 22 of 50 published cases of selective deposition rightly (44%), where always saying “no selectivity” gets 25. What follows comes from the same states as the rates above. The precursor's uptake is how often an empty site gains it for at least a second. Where the bound molecule stays that long, every collision is assumed to count, less any that a calculated saddle before that state turns back. Otherwise it's the collisions times the chance of its likeliest reaction that leaves its central atom there. It has a range where a product can fall back or carry that atom off, or where the whole molecule, if it ignored its neighbours, would fill most sites but leaves within a second, as the further step that uses that state up takes a second or no time. Where r²SCAN+rVV10 has a by-product leave within that second, its calculated exit is the further step, and gives no range. By our own criterion the inhibitor stays where a lone molecule takes the layer's form within 100 s at 100 Pa, and then can't return to the gas within a second. A form that loses an H to a metal, or an acidic one to a bare metallic nitride's N or a metal's adsorbed O (whose hop to the metal is assumed), stays instead unless it's over 0.2 eV uphill in free energy, with that H adsorbed or gone as H₂ at 0.1 Pa, and always where we lack the H's energy. The layer is then taken to be complete, unless heat removes one of its molecules, or takes one over the top of a scission on a metal (other than a β hydrogen's), within a second, which may only thin it, and the precursor then has no rate. Nor has it where a form that wouldn't last crosses such a top, or loses one of two fragments other than H, sooner than it returns to the gas. Otherwise, where no form stays the surface is taken to be clean, though a few molecules may still break there, and where only another form does, whose layer wasn't calculated, the precursor has no rate. A layer is full by our own cut-off on what a further molecule gains, and a missing molecule's site is as it was before the inhibitor came. Further bonds, cross-links and reactions of a molecule's leftover ligands are left out, and only a few sorts of loss were searched. A form that has given off a by-product is assumed not to return, though on a hydroxylated oxide it might, by taking a neighbouring OH's proton.", "the_inhibitor's_fate": {"Mo(110)": {"note": "These leave out a possible way of decomposing, which wasn't searched.", "r²SCAN+rVV10": ["thins or decomposes", "thins or decomposes", "thins or decomposes"], "rev-vdW-DF2": ["thins or decomposes", "thins or decomposes", "thins or decomposes"], "optB88-vdW": ["thins or decomposes", "thins or decomposes", "thins or decomposes"]}, "Si₃N₄": {"r²SCAN+rVV10": ["reacts too slowly to stay", "reacts too slowly to stay", "reacts too slowly to stay"], "rev-vdW-DF2": ["reacts too slowly to stay", "reacts too slowly to stay", "reacts too slowly to stay"], "optB88-vdW": ["reacts too slowly to stay", "reacts too slowly to stay", "reacts too slowly to stay"], "HSE06-D3(BJ)": ["reacts too slowly to stay", "reacts too slowly to stay", "reacts too slowly to stay"], "ωB97M-V": ["reacts too slowly to stay", "reacts too slowly to stay", "reacts too slowly to stay"]}}, "log10_of_the_precursor's_uptake_on_Mo(110)_over_that_on_Si₃N₄": {"without the inhibitor": {"r²SCAN+rVV10": ["16.8 to 20.4", "14.5 to 17.4", "13.0 to 15.2"], "rev-vdW-DF2": ["18.0 to 21.6", "15.6 to 18.3", "13.9 to 16.0"], "optB88-vdW": ["15.0 to 17.5", "13.1 to 15.0", "11.8 to 13.3"], "spread": [4.1, 3.3, 2.7]}}, "at_250_C": {"the inhibitor": "By r²SCAN+rVV10, on Mo(110) the inhibitor thins or decomposes, and on Si₃N₄ it reacts too slowly to stay. On Mo(110) heat breaks up a better-held molecule of the layer in very roughly 10^-11 s (C₆H₁₇N₂Si* → CH₂* + C₅H₁₅N₂Si*, -0.4 eV), though its fragments may rejoin. What that leaves can differ from the calculated gap.", "without the inhibitor": "By r²SCAN+rVV10, on Mo(110) the precursor binds by 4.5 eV and stays, and is assumed to be taken up at every collision, which is an upper limit, as any barrier on its way in is left out. On Mo(110) its bound state already has a bond far longer than in the gas, and so is partly reacted. On Si₃N₄ the precursor is taken up by reacting (Mo(C₆H₆)₂ → Mo(C₆H₆)* + C₆H₆), at under 10^-10 s⁻¹. On Si₃N₄ that reaction may have an easier way than the one that is given, so the rate may be too low. Its calculated uptake is at least tenfold faster on Mo(110) by all 3 methods."}}, "run_times": {"about": "Measured hours of all the calculations that this pair draws on, most of which other records share. A card is a GPU.", "programs": ["dft", "dft", "PET-MAD-S 1.6.0", "simple-dftd3 1.7"], "r²SCAN+rVV10": {"core_hours": 1391.84, "card_hours": 1.9}, "rev-vdW-DF2": {"core_hours": 112.16}, "optB88-vdW": {"core_hours": 116.86}, "HSE06-D3(BJ)": {"core_hours": 0.23, "card_hours": 0.09}, "ωB97M-V": {"core_hours": 0.09, "card_hours": 0.15}, "searches, and other runs": {"core_hours": 442.37, "card_hours": 0.25}}}